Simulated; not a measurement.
{"formula": "BaSr3Ni2", "space_group": "C2/m", "property": "relaxed structure and formation energy", "method": {"name": "r²SCAN+rVV10", "program": "dft", "known_error": "On crystals of molecules or chains in our tests, it missed measured formation enthalpies by 0.07 eV per atom and volumes by 3% on average. Its competing phases and elements may have used any of our builds. Put on one zero, their energies agreed within 0.13 meV per atom in nine of ten, but about one magnetic run in fifty ended in another state."}, "notes": ["A learned potential took the relaxation's first steps, and DFT finished it. No distortion of lower symmetry was looked for, except any that an order of spins or orbitals brings, so the crystal may be unstable against one.", "The hull is built from a list of measured and predicted phases of these elements, in the same method. Most of those were relaxed by a learned potential and then loosely by DFT, which in a few left the potential's cell as it was.", "In our tests the cohesive energies of 22 transition metals missed by 0.4 eV per atom on average, and a compound carries its elements' errors in proportion.", "The states at the Fermi level are averaged over about 0.1 eV.", "A label such as Sr1 counts that element's sites, in the structure's order.", "Our list of phases has no other structure of this formula, so none was compared."], "caution": "Some of these results are doubtful; see the notes after them.", "values": {"formation_energy_eV_per_atom": 0.031, "energy_above_hull_meV_per_atom": 51, "cohesive_energy_eV_per_atom": 2.95, "band_gap_eV": 0.0, "states_at_fermi_level_per_eV_per_atom": 0.73, "unenhanced_sommerfeld_coefficient_mJ_per_K2_per_mol_of_atoms": 1.73, "density_g_per_cm3": 3.75, "volume_Å3_per_atom": 38.2, "magnetic_order": "ferrimagnetic", "kind_of_order_is_decided_in_this_method": false, "net_moment_μB_per_formula_unit": 0.1, "dimensions_of_bonding": 1, "is_polar": false, "nearest_neighbours_Å": {"Ni–Ni": 2.28, "Sr–Ni": 2.94, "Ba–Ni": 3.0}, "neighbours": {"Ba": "3 Ni (1 at 3.00 and 2 at 3.23 Å)", "Sr1": "3 Ni (1 at 2.97 and 2 at 3.18 Å)", "Sr2": "3 Ni (1 at 2.94 and 2 at 3.17 Å)", "Sr3": "3 Ni (1 at 3.03 and 2 at 3.19 Å)", "Ni1": "2 Ni at 2.28 Å (134° apart), 3 Ba (1 at 3.00 and 2 at 3.23 Å) and 3 Sr (1 at 3.03 and 2 at 3.19 Å)", "Ni2": "2 Ni at 2.29 Å (133° apart) and 6 Sr at 2.94 to 3.18 Å"}, "lowest_mixture_of_other_formulas": [{"formula": "Sr2Ni3", "space_group": "P-3m1", "share_of_atoms": 0.556, "formation_energy_eV_per_atom": -0.024, "structure_is_from": "OQMD"}, {"formula": "BaSr17", "space_group": "C2/m", "share_of_atoms": 0.269, "formation_energy_eV_per_atom": -0.011, "structure_is_by_analogy": true}, {"formula": "Ba13Sr2", "space_group": "P-1", "share_of_atoms": 0.175, "formation_energy_eV_per_atom": -0.021, "structure_is_from": "Alexandria"}], "energy_above_that_mixture_meV_per_atom": 51}, "structure": {"cell": {"a": 19.071, "b": 4.202, "c": 14.015, "beta": 125.28}, "sites": [["Ba", "4i", 0.16, 0, 0.2642], ["Sr", "4i", 0.1584, 0, 0.768], ["Sr", "4i", 0.4062, 0, 0.0501], ["Sr", "4i", 0.4084, 0, 0.5464], ["Ni", "4i", 0.2399, 0, 0.5219], ["Ni", "4i", 0.2417, 0, 0.0244]], "relaxed_in": "r²SCAN+rVV10", "before_relaxation": {"source": "a calculated one from the Alexandria database", "space_group": "C2/m", "cell": {"a": 19.092, "b": 4.241, "c": 13.866, "beta": 125.28}, "sites": [["Ba", "4i", 0.1597, 0, 0.2585], ["Sr", "4i", 0.1587, 0, 0.7641], ["Sr", "4i", 0.4074, 0, 0.0557], ["Sr", "4i", 0.4071, 0, 0.5488], ["Ni", "4i", 0.2404, 0, 0.5294], ["Ni", "4i", 0.2409, 0, 0.0274]]}}, "notes_on_the_results": {"notes": ["Another order lies about as low in the rougher runs, and the net moment is small, so the kind of order isn't decided.", "The strongest bonds, judged by their lengths, form chains, and the shortest contact between those is Ba–Sr at 4.29 Å.", "The formation energy is relative to bcc Ba, fcc Sr (ferromagnetic in r²SCAN+rVV10, unlike the real metal; the moments lower that metal by about 8 meV per Sr atom) and ferromagnetic fcc Ni.", "The relaxed crystal is itself among the listed phases, one from Alexandria.", "DFT often gives a metal weak moments that the real one lacks, so this one's may not be real.", "In its magnetic order, a distortion shifts atoms by up to 0.01 Å, which is averaged out in the structure that is given.", "The Ba–Sr contact of 4.29 Å isn't counted as a bond, but is at most 5% longer than the mean of the bonds in the metals Ba and Sr, so the crystal's bonding may well be three-dimensional after all."]}, "run_times": {"relaxation_and_ground_state": ["The learned potential PET-OMat, first guess at the structure, which DFT may not use (12 atoms): 8 s on 4 vCPUs (Intel Xeon).", "r²SCAN+rVV10 single point (12 atoms, 24 k-points, spin-polarised): 60 s on 4 vCPUs (AMD EPYC).", "r²SCAN+rVV10 single point, 31 runs (light settings): from 7 s (12 atoms, 81 k-points) to 2.8 min (24 atoms, 48 k-points, spin-polarised) on 16 vCPUs (AMD EPYC), summing to 36 min.", "r²SCAN+rVV10 relaxation, 5 runs (spin-polarised): from 99 s (12 atoms, 96 k-points, 7 steps) to 16 min (24 atoms, 120 k-points, 5 steps) on 16 vCPUs (AMD EPYC), summing to 27 min.", "r²SCAN+rVV10 single point, 2 runs (12 atoms, 81 k-points, spin-polarised, light settings): 3.8 to 4.5 min each on 16 vCPUs (AMD EPYC).", "r²SCAN+rVV10 single point with band energies (24 atoms, 120 k-points, bands at 108 k-points, spin-polarised): 8.0 min on 16 vCPUs (AMD EPYC).", "Together these used 21 vCPU-hours."]}}